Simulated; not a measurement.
{"formula": "MnB2", "space_group": "P6/mmm", "property": "sound speeds, the Debye temperature, and rough estimates of the thermal conductivity", "method": {"name": "Christoffel's equation for sound, starting from the crystal as relaxed in rev-vdW-DF2", "program": "VASP 6.6.1", "run_in": "rev-vdW-DF2", "by_quantity": ["Debye temperature, longitudinal speed of sound, transverse speed of sound: rev-vdW-DF2, from the elastic constants"], "in_general": "The elastic constants, from strained cells in the ground state's own method, give the speeds and the Debye temperature. Cahill's model gives the conductivity of a glass, and Slack's formula a rough one for the crystal, with no scattering calculated and the anharmonicity guessed from Poisson's ratio. In our test on 51 measured crystals, with r²SCAN's elastic constants, Slack's was typically off by a factor of 2.6, either way. The ground state's own program gives the stresses. Our own scripts fit the elastic constants to them, and apply the published formulas."}, "structure": {"cell": {"a": 2.99, "c": 2.942}, "sites": [["Mn", "1a", 0, 0, 0], ["B", "2d", "1/3", "2/3", 0.5]], "relaxed_in": "rev-vdW-DF2", "starting_structure": "a measured one from the Crystallography Open Database"}, "values": {"longitudinal_sound_speed_of_a_polycrystal_in_km/s": 9.1, "shear_sound_speed_of_a_polycrystal_in_km/s": 5.47, "Debye_mean_of_the_sound_speeds_in_km/s": 5.98, "highest_sound_speed_in_any_direction_in_km/s": 10.13, "lowest_sound_speed_in_any_direction_in_km/s": 4.95, "acoustic_impedance_of_a_polycrystal_in_MRayl": 50.8, "Debye_temperature_from_the_elastic_constants_in_K": 905, "least_lattice_thermal_conductivity_at_300_K_by_Cahill's_model_in_W/(m_K)": 1.83, "lattice_thermal_conductivity_at_300_K_by_Slack's_formula_in_W/(m_K)": null}, "notes_on_the_results": {"notes": ["Sound, from the elastic constants by VASP's rev-vdW-DF2: in a polycrystal 9.10 km/s lengthwise and 5.47 in shear, from a bulk modulus of 240 GPa, a shear modulus of 167 GPa and a density of 5.58 g/cm³. Its acoustic impedance is 50.8 MRayl.", "The three waves' speeds in km/s are 10.13, 6.34 and 4.95 along a; 7.68, 4.95 and 4.95 along c. Over all directions they range from 4.95 to 10.13.", "Debye temperature: 905 K, from a mean speed of 5.98 km/s, which is over the single crystal's directions and weights the slowest waves most.", "Cahill's model gives 1.83 W/(m K) at 300 K for the conductivity that its lattice would have as a glass, which is roughly the least that it could have.", "In rev-vdW-DF2 it is a metal, whose electrons carry and scatter heat, so Slack's estimate is left out."]}, "run_times": {"this_calculation": ["The learned potential PET-OMat, finite-difference Hessian to precondition DFT's relaxation, 5 runs (6 atoms): 1 to 7 s each on 4 vCPUs (Intel Xeon), summing to 17 s.", "VASP, rev-vdW-DF2 relaxation in a fixed cell for the elastic constants, 5 runs (6 atoms, 6,348 k-points, spin-polarised): from 1.8 min (1 step) to 32 min (3 steps) on 16 vCPUs (AMD EPYC), summing to 68 min.", "Together these used 18 vCPU-hours."]}}